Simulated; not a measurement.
{"material": "amorphous Y₀.₉B₀.₁O₁.₅ on 4H-SiC", "family": "amorphous insulators on GaN and silicon carbide", "design": {"channel": "4H-SiC", "host": "Y", "guest": "B", "share": 0.1, "nitrogen": 0}, "what": "one cell of amorphous Y₀.₉B₀.₁O₁.₅", "formula": "Y36B4O60", "method": "Quenched from the melt with the learned potential PET-MAD, which also gave the vibrations, and relaxed with its cell in r²SCAN (our DFT code). The gap with vibrations is from one snapshot, so its difference from the gap at rest is noisy. A gap is at Γ. It passes over one filled level for every 20 anions, and up to as many empty ones that are spread over fewer than ten atoms. The optical permittivity is from r²SCAN in VASP.", "check_against_measurements": {"summary": "Barriers for holes were compared with 18 photoemission values from three groups, mostly of simple oxides on GaN. A change of insulator within one group's values was 0.63 eV off, against 1.03 eV for predicting no change, but among the metal oxides alone it was hardly better than predicting no change. Barriers for electrons failed the same check (1.6 eV off, no better than no change), and oxynitrides, the interface's own dipole and the other properties are unchecked.", "properties": {"barrier for holes": {"bar": "missed, with an error in a change of 0.63 eV, where 0.5 was allowed and predicting no change gives 1.03", "least_change_taken_as_resolved": "0.65 eV"}}, "failed": {"barrier for electrons": "an error in a change of 1.63 eV, against a bar of 0.50 and 1.60 for predicting no change"}}, "known_limit": "Against 12 measured cases on GaN and SiC, ten of this method's conduction edges were within about 0.8 eV, as often high as low. MgO's was about 3 eV too low, and that of an oxide of Al and Ti 1.5 eV too high. So a change in the barrier for electrons between insulators was no better than predicting none.", "caveats": ["By our own rule, a cell is partly crystallised if its cations' strongest Bragg peak is over half a perfect crystal's. Glassy ones have 0.15 to 0.4 of it, and some lie between.", "The hybrid's gaps of these glasses can miss those of real films by about 2 eV either way. Silica's is 9.9 eV against a measured 8.9 (Afanas'ev and Stesmans, 2000), and MgO's barriers on GaN are 2.3 eV for holes and 0.1 for electrons, against a measured 1.2 and 2.8 (Supardan and colleagues, 2019)."], "quench_ps": 14.1, "partly_crystallised": false, "density_g_cm3": 4.588, "optical_permittivity_zz": 3.503, "gap_ev": {"r2scan": 3.996, "hse06": 4.978, "dielectric_dependent_pbe0": 6.026, "dielectric_dependent_pbe0_with_vibrations": 5.817}, "cations": {"B": {"anions_around": 3.5, "median_bond_angstrom": 1.447}, "Y": {"anions_around": 6.167, "median_bond_angstrom": 2.291}}, "largest_force_left_ev_angstrom": 0.044, "structure_from_learned_potential": {"lattice_angstrom": [[11.509, 0.0, 0.0], [0.0, 11.509, 0.0], [0.0, 0.0, 11.509]], "sites_fractional": [["B", 0.466, 0.4524, 0.2023], ["O", 0.334, 0.9578, 0.9873], ["O", 0.0323, 0.9822, 0.8056], ["Y", 0.3695, 0.5714, 0.7282], ["Y", 0.1998, 0.1108, 0.0925], ["Y", 0.4585, 0.1994, 0.2142], ["Y", 0.1348, 0.3523, 0.8893], ["Y", 0.6449, 0.6669, 0.6343], ["O", 0.8489, 0.8193, 0.051], ["O", 0.4495, 0.6797, 0.5829], ["O", 0.308, 0.4049, 0.8221], ["Y", 0.0345, 0.6506, 0.7516], ["O", 0.1882, 0.5686, 0.3833], ["Y", 0.6599, 0.0138, 0.7746], ["O", 0.2836, 0.2667, 0.1636], ["Y", 0.6982, 0.9617, 0.1276], ["Y", 0.3882, 0.1078, 0.8497], ["O", 0.8459, 0.5791, 0.9865], ["Y", 0.9713, 0.6623, 0.0811], ["Y", 0.1417, 0.105, 0.7013], ["O", 0.5595, 0.5167, 0.7271], ["O", 0.1488, 0.0478, 0.2871], ["Y", 0.8405, 0.2168, 0.2063], ["O", 0.8718, 0.046, 0.1337], ["Y", 0.9142, 0.9775, 0.9545], ["Y", 0.3497, 0.6677, 0.4217], ["O", 0.74, 0.546, 0.4961], ["O", 0.6318, 0.5916, 0.2787], ["Y", 0.8631, 0.466, 0.6508], ["Y", 0.6262, 0.4274, 0.3997], ["B", 0.4197, 0.9958, 0.075], ["O", 0.9616, 0.7903, 0.3343], ["Y", 0.9917, 0.9564, 0.2439], ["O", 0.4679, 0.9284, 0.515], ["Y", 0.7793, 0.7069, 0.3614], ["Y", 0.9031, 0.9302, 0.6464], ["O", 0.0198, 0.7935, 0.6277], ["Y", 0.0814, 0.719, 0.4712], ["O", 0.2359, 0.0955, 0.5208], ["O", 0.2478, 0.8153, 0.4824], ["Y", 0.0891, 0.1718, 0.4235], ["O", 0.7314, 0.0447, 0.5928], ["O", 0.1007, 0.4549, 0.0849], ["O", 0.7796, 0.3278, 0.3582], ["O", 0.986, 0.0952, 0.5862], ["Y", 0.3627, 0.8572, 0.6477], ["Y", 0.9257, 0.4542, 0.3692], ["O", 0.205, 0.1701, 0.9004], ["O", 0.0224, 0.3417, 0.2419], ["O", 0.4859, 0.957, 0.7877], ["O", 0.3353, 0.4146, 0.6128], ["O", 0.4006, 0.5517, 0.1907], ["Y", 0.5726, 0.3333, 0.6984], ["O", 0.4496, 0.1195, 0.3792], ["O", 0.1934, 0.6129, 0.6431], ["Y", 0.179, 0.8789, 0.8974], ["Y", 0.5267, 0.726, 0.1917], ["O", 0.18, 0.2973, 0.6956], ["O", 0.9113, 0.1077, 0.3573], ["O", 0.8671, 0.5752, 0.231], ["O", 0.444, 0.3908, 0.3081], ["O", 0.8134, 0.8969, 0.8067], ["O", 0.9818, 0.5608, 0.5185], ["O", 0.6073, 0.682, 0.0202], ["O", 0.3315, 0.7431, 0.8219], ["O", 0.0384, 0.2579, 0.053], ["Y", 0.761, 0.7234, 0.894], ["O", 0.7611, 0.3121, 0.6635], ["Y", 0.237, 0.4232, 0.2566], ["B", 0.05, 0.3524, 0.1229], ["O", 0.5132, 0.9069, 0.0821], ["Y", 0.3706, 0.2404, 0.5027], ["O", 0.6697, 0.8478, 0.2819], ["Y", 0.3249, 0.9687, 0.3709], ["O", 0.9771, 0.3295, 0.5103], ["O", 0.3972, 0.7961, 0.3008], ["O", 0.554, 0.3058, 0.5172], ["Y", 0.8298, 0.1995, 0.524], ["O", 0.2135, 0.3222, 0.4171], ["O", 0.5414, 0.3983, 0.127], ["Y", 0.6391, 0.2161, 0.001], ["O", 0.6126, 0.7729, 0.7857], ["O", 0.3631, 0.0257, 0.1818], ["O", 0.8251, 0.6328, 0.7336], ["O", 0.7693, 0.3338, 0.0716], ["Y", 0.6302, 0.9551, 0.4509], ["O", 0.023, 0.4581, 0.7612], ["O", 0.6537, 0.1392, 0.1881], ["B", 0.3026, 0.3368, 0.7136], ["O", 0.5795, 0.1894, 0.824], ["O", 0.3819, 0.2373, 0.704], ["Y", 0.1427, 0.4432, 0.5646], ["O", 0.4686, 0.1145, 0.0298], ["O", 0.0826, 0.9523, 0.0589], ["O", 0.0688, 0.7205, 0.9229], ["Y", 0.7179, 0.5126, 0.1073], ["O", 0.7303, 0.8074, 0.5187], ["O", 0.7248, 0.0527, 0.9543], ["Y", 0.481, 0.8081, 0.9119], ["O", 0.2628, 0.9764, 0.7523]]}, "structure_after_r2scan": {"lattice_angstrom": [[11.645, 0.104, 0.032], [0.104, 11.329, 0.074], [0.032, 0.074, 11.534]], "sites_fractional": [["B", 0.4621, 0.4577, 0.2173], ["O", 0.3378, 0.9558, 0.9874], ["O", 0.0328, 0.9882, 0.8042], ["Y", 0.3674, 0.5694, 0.7291], ["Y", 0.2021, 0.1134, 0.0935], ["Y", 0.4605, 0.2028, 0.2092], ["Y", 0.1384, 0.3516, 0.887], ["Y", 0.6445, 0.6615, 0.6378], ["O", 0.847, 0.8157, 0.0538], ["O", 0.4486, 0.6783, 0.5851], ["O", 0.3106, 0.4009, 0.82], ["Y", 0.0307, 0.6519, 0.7516], ["O", 0.1913, 0.5743, 0.3859], ["Y", 0.6591, 0.9982, 0.7704], ["O", 0.2857, 0.2727, 0.1626], ["Y", 0.7024, 0.9557, 0.1253], ["Y", 0.3896, 0.1067, 0.8475], ["O", 0.8477, 0.5728, 0.9881], ["Y", 0.971, 0.6545, 0.0824], ["Y", 0.1448, 0.1075, 0.6967], ["O", 0.5562, 0.5112, 0.7312], ["O", 0.1495, 0.0496, 0.2842], ["Y", 0.8363, 0.2175, 0.2027], ["O", 0.8721, 0.0462, 0.1294], ["Y", 0.9168, 0.9707, 0.9546], ["Y", 0.3521, 0.6665, 0.4233], ["O", 0.7441, 0.538, 0.4952], ["O", 0.6314, 0.5943, 0.2831], ["Y", 0.8669, 0.4597, 0.652], ["Y", 0.626, 0.4262, 0.3987], ["B", 0.4223, 0.9967, 0.0737], ["O", 0.9589, 0.7918, 0.3353], ["Y", 0.9937, 0.9584, 0.2425], ["O", 0.4643, 0.9367, 0.5188], ["Y", 0.7769, 0.7077, 0.3629], ["Y", 0.9121, 0.9391, 0.6534], ["O", 0.0161, 0.7943, 0.6251], ["Y", 0.0824, 0.7228, 0.4699], ["O", 0.2368, 0.099, 0.5164], ["O", 0.2491, 0.8166, 0.4835], ["Y", 0.0881, 0.1753, 0.4196], ["O", 0.7356, 0.0381, 0.5907], ["O", 0.0968, 0.4678, 0.0949], ["O", 0.778, 0.3258, 0.3558], ["O", 0.9904, 0.0995, 0.5823], ["Y", 0.3622, 0.8566, 0.6471], ["Y", 0.9197, 0.4556, 0.3722], ["O", 0.2066, 0.1687, 0.8997], ["O", 0.0181, 0.3427, 0.2436], ["O", 0.483, 0.9524, 0.7862], ["O", 0.3336, 0.4169, 0.6092], ["O", 0.3986, 0.5599, 0.2017], ["Y", 0.575, 0.3268, 0.6951], ["O", 0.4504, 0.1216, 0.374], ["O", 0.1903, 0.6145, 0.6478], ["Y", 0.1815, 0.8797, 0.8997], ["Y", 0.5274, 0.7306, 0.1953], ["O", 0.1829, 0.2991, 0.6944], ["O", 0.9136, 0.1081, 0.3533], ["O", 0.8627, 0.5747, 0.2303], ["O", 0.4348, 0.3945, 0.3212], ["O", 0.8202, 0.8896, 0.8074], ["O", 0.9824, 0.5637, 0.5177], ["O", 0.6113, 0.6792, 0.0242], ["O", 0.3335, 0.7402, 0.8263], ["O", 0.0461, 0.2672, 0.0531], ["Y", 0.7639, 0.7195, 0.8947], ["O", 0.7619, 0.3076, 0.6623], ["Y", 0.2345, 0.43, 0.2575], ["B", 0.0498, 0.3597, 0.1269], ["O", 0.5159, 0.9068, 0.081], ["Y", 0.3711, 0.2453, 0.4964], ["O", 0.6677, 0.8501, 0.2824], ["Y", 0.3244, 0.9724, 0.371], ["O", 0.9731, 0.3303, 0.5117], ["O", 0.4017, 0.8005, 0.3067], ["O", 0.5564, 0.3008, 0.5153], ["Y", 0.8292, 0.1974, 0.5196], ["O", 0.2085, 0.3266, 0.4158], ["O", 0.5423, 0.4029, 0.1479], ["Y", 0.642, 0.2083, 0.9928], ["O", 0.6175, 0.7761, 0.7872], ["O", 0.3648, 0.0276, 0.1794], ["O", 0.822, 0.6274, 0.7334], ["O", 0.7632, 0.3319, 0.0645], ["Y", 0.6242, 0.9562, 0.4498], ["O", 0.0237, 0.4563, 0.7616], ["O", 0.6546, 0.1376, 0.1814], ["B", 0.3042, 0.3362, 0.7094], ["O", 0.5794, 0.1797, 0.8181], ["O", 0.3827, 0.2348, 0.6977], ["Y", 0.142, 0.446, 0.5636], ["O", 0.4691, 0.1161, 0.0265], ["O", 0.0855, 0.9538, 0.0589], ["O", 0.0614, 0.7267, 0.9209], ["Y", 0.7156, 0.5136, 0.1089], ["O", 0.7097, 0.7985, 0.5151], ["O", 0.725, 0.0429, 0.9492], ["Y", 0.4815, 0.8048, 0.9134], ["O", 0.2618, 0.9753, 0.753]]}, "run_times": ["r²SCAN and HSE06 on the channel's crystal in our DFT code (8 atoms): 8 s on 16 vCPUs (Intel Xeon).", "melt, quench and vibrations of the glass with PET-MAD, 6 runs (100 atoms): 1,810 to 1,949 s each on 4 vCPUs (AMD EPYC).", "r²SCAN relaxation of the glass in our DFT code, 6 runs (100 atoms): 137 to 576 s each on 16 vCPUs (Intel Xeon).", "levels of the glass in our DFT code, once with HSE06 and twice with dielectric-dependent PBE0, 6 runs (100 atoms): 255 to 721 s each on 16 vCPUs (Intel Xeon).", "melt and quench of the insulator on the channel with PET-MAD, 10 runs (275 atoms): 1,012 to 1,411 s each on 16 vCPUs (AMD EPYC, Intel Xeon).", "r²SCAN relaxation of the stack in our DFT code, 10 runs (371 atoms): 254 to 728 s each on 16 vCPUs (Intel Xeon)."]}